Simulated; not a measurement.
{"formula": "ZnSnAsP", "space_group": "I2_12_12_1", "property": "band gap under pressure", "method": {"name": "r²SCAN, from cells of slightly less and more volume with the shape and atoms relaxed, at 0 K", "program": "dft", "known_error": "In our tests of r²SCAN on nine mostly stiff crystals without moments, the gap's dE/d ln V was on average 1.0 eV from the measured one and its dE/dP 7 meV per GPa, though a soft crystal's error per GPa can be many times that."}, "notes": ["The slopes leave out spin–orbit coupling, which can change them."], "values": {"gap_slope_with_pressure_meV_per_GPa": 74.5, "gap_slope_with_log_volume_eV": -5.05, "least_direct_gap_slope_with_log_volume_eV": -5.05, "hydrostatic_bulk_modulus_GPa": 67.8}, "structure": {"cell": {"a": 5.738, "b": 5.765, "c": 11.557}, "sites": [["Zn", "4c", 0, 0.25, 0.1164], ["Sn", "4c", 0, 0.25, 0.6237], ["As", "4a", 0.7791, 0, 0.25], ["P", "4b", 0.25, 0.0168, 0]], "relaxed_in": "r²SCAN", "starting_structure": "a calculated one, made by putting other elements into a structure from the Materials Project or the Crystallography Open Database and relaxing it with the learned potential PET-OMat"}, "ground_state": {"method": "r²SCAN", "program": "dft", "energy_above_hull_meV_per_atom": 5, "band_gap_eV": 0.76, "band_gap_with_spin_orbit_eV": 0.7, "magnetic_order": "none"}, "notes_on_the_results": {"notes": ["With 2% less and more volume (steps of 0.02 in ln V), and the shape and atoms relaxed, the pressure changes by +1.42 and −1.29 GPa, which is a bulk modulus of 67.8 GPa. Each 1% of volume changes a by 0.34%, b by 0.33% and c by 0.32%.", "The r²SCAN gap changes by +101 meV when squeezed and by −101 meV when stretched, so dE/d ln V is −5.05 eV and dE/dP is 74.5 meV per GPa.", "The gap stays direct, so the least direct gap has nearly the same slope.", "The remaining notes are on the crystal's structure and ground state.", "At its size, the gap in r²SCAN is typically 20 to 40% too narrow, by our tests, and can be under half the real one."]}, "run_times": {"this_property": ["r²SCAN relaxation in a fixed cell, 6 runs (8 atoms, 200 k-points): from 9 s (1 step) to 32 s (4 steps) on 16 vCPUs (AMD EPYC), summing to 94 s.", "r²SCAN single point with band energies, 3 runs (8 atoms, 128 k-points, bands at 35 k-points): 30 to 35 s each on 4 vCPUs (AMD EPYC), summing to 97 s.", "Together these used 32 vCPU-minutes."]}}